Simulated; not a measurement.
{"property": "adsorption energy", "adsorbate": "H2O2", "adsorbate_name": "hydrogen peroxide", "adsorbate_formula": "H2O2", "surface": "bare amorphous InGaZnO₄", "series": ["Adsorption of oxidants on bare amorphous InGaZnO₄, changing the oxidant"], "definition": "The energy of the slab with one adsorbate, less those of the relaxed clean slab and the free adsorbate, so that a negative one means binding. It has no zero-point, thermal or spin–orbit term.", "method": "Plane-wave PAW DFT, with a dipole correction and Gaussian smearing of 0.01 eV, extrapolated to none. r²SCAN+rVV10 relaxed the slabs at a cutoff of 570 eV with the Γ point. rev-vdW-DF2, RPBE-D3, HSE06-D3 and ωB97M-V are self-consistent single points on those structures, at 510 eV (570 for ωB97M-V). D3 is the dftd3 library's, with zero damping for RPBE and Becke–Johnson damping for HSE06. The free adsorbate is in a box, at Γ. The DFT code's cutoffs are the middle of a smooth edge, and its single points have its search for lower electronic states. The slab's runs have no spin, and that with the adsorbate was tested for a magnetic state.", "slab": "The slab was cut from a glass that the learned potential PET-MAD-S 1.6 quenched from the melt, and that r²SCAN+rVV10 relaxed to zero stress. Its lower part is held, and carries three split water molecules. That potential placed the water, and annealed the slab, and r²SCAN+rVV10 then chose among several forms. Its cell has 51 O, 12 Zn, 12 In, 12 Ga and 6 H, and one adsorbate on one side, which is 0.86 per nm².", "search": "The learned potential PET-MAD with D3 proposed poses from 80 starts and 48 further moves, and a second search proposed other sites for a product. DFT took a few steps in 13 trials, and went on to relax 5. The search was for the whole molecule, and didn't look for its reactions, whose products may lie much lower. Starts were put in contact, so a barrier may lie between the gas and a structure here.", "known_errors": "Against 25 measured energies of small molecules on bare MgO, TiO₂ and ZnO, r²SCAN+rVV10 passed our check. It missed them by 0.12 eV on average (20% of their mean), always binding too strongly, and changes between like cases by 0.08 eV (23%). The other methods' errors in the energies were 9% in rev-vdW-DF2, 17% in RPBE-D3, 24% in HSE06-D3 and 19% in ωB97M-V. None of those faces was a glass, so this case counts as unchecked. In 76 adsorptions of molecules on silicon and, less often, its oxide and nitride, mostly weak ones, the mean differences from our values corrected to CCSD(T) were 8% (0.05 eV) for r²SCAN+rVV10, 10% for rev-vdW-DF2, 12% for ωB97M-V, 15% for RPBE-D3 and 17% for HSE06-D3. In 70 random cases, two searches that were at least as thorough as this one differed by over 0.05 eV in five (by up to 1.2 eV, or about 50%), and in a sixth only one of them found a minimum with the molecule whole. So a lower structure is missed in a few per cent or more. In 25 cases, 1.3 to 2 times the area moved the energy by 0.02 eV on average (1%), and 0.19 at most. In 27 cases on nine crystalline faces, a slab half as thick again moved it by 0.01 eV on average (1%) and 0.08 at most, but on rutile TiO₂(110) the thickness moved it by up to 0.3 eV (12%). ", "notes": ["This is one patch of 1.2 nm² of one glass, whose sites differ from each other and from other patches'."], "adsorption_energy_eV": {"r²SCAN+rVV10": -1.45, "rev-vdW-DF2": -1.28, "RPBE-D3": -1.2, "HSE06-D3": -1.32, "ωB97M-V": -1.38}, "agreement": "The 5 functionals agree on the sign. They span 0.25 eV, or 17% of r²SCAN+rVV10's value.", "lower_product_from_another_start": {"about": "So in r²SCAN+rVV10 the whole adsorbate is at best metastable. The barrier to this wasn't calculated and may be high, and other products may lie lower.", "binding": "It is split into HO2 (bonded to the surface's Zn) and H (bonded to the surface's O). Within the adsorbate 1 O–H bond opened.", "energy_from_the_same_zero_eV": {"r²SCAN+rVV10": -1.77, "rev-vdW-DF2": -1.48, "RPBE-D3": -1.28, "HSE06-D3": -1.61, "ωB97M-V": -1.72}}, "log10_of_the_desorption_rate_per_s": {"about": "Only an estimate, which takes the binding energy for the barrier. Its prefactor of 1e15 per second is assumed, and could be off by two or three powers of ten. Each 0.1 eV of error in the energy is about another, and r²SCAN+rVV10 mostly binds too strongly, so the true rate is probably higher, and may lie outside the range. A reaction may come first.", "150 °C": {"r²SCAN+rVV10": -2, "range_over_the_functionals": [-2, 1]}, "300 °C": {"r²SCAN+rVV10": 2, "range_over_the_functionals": [2, 4]}}, "in_r²SCAN+rVV10": {"geometry": {"about": "A bond here is a distance within 0.4 Å of the sum of two covalent radii, or 0.3 Å with H.", "binding": "1 of its O is bonded to 1 Zn of the surface. It donates 2 hydrogen bonds.", "bonds_to_the_surface": {"adsorbate O (which had bonds to 1 H and 1 O) to surface Zn (which had bonds to 3 O)": {"ang": [2.1], "bond_index_ICOBI": [0.14]}}, "hydrogen_bonds_ang": [{"adsorbate O–H···O": 1.65}, {"adsorbate O–H···O": 1.76}], "height_of_its_lowest_O_over_the_outermost_O_ang": -1.39, "its_most_changed_bonds_free_and_adsorbed_ang": {"O–H": [[0.966, 1.004], [0.965, 1.002]], "O–O": [[1.451, 1.453]]}, "angles_free_and_adsorbed_deg": {"at its bonded O": [[100.2], [104.9]]}, "largest_move_in_the_slab_but_for_H_ang": {"Zn": 0.63}, "shortest_distance_to_its_periodic_images_ang": 9.08}, "parts_of_the_energy_eV": {"straining_the_slab": 0.44, "straining_the_adsorbate": 0.08, "joining_the_two_in_those_shapes": -1.97}, "rVV10's_term_within_the_whole_eV": -0.21, "bader_charges_e": {"net_on_the_adsorbate's_atoms": -0.04, "at_its_closest_bonds_before_and_after": {"adsorbate O (which had bonds to 1 H and 1 O)": [-0.57, -0.71], "surface Zn (which had bonds to 3 O)": [1.33, 1.35]}}, "dipole_of_the_free_adsorbate_debye": 1.75, "shift_of_the_vacuum_level_on_adsorption_eV": -0.16, "vibrations": {"about": "Harmonic and unscaled. The slab is fixed but for atoms bonded to the adsorbate (unless 6.5 or more times as heavy as their partner), so some modes are partly the slab's. The zero-point change is with all of it fixed. The adsorbed list has only modes with over 12% of their kinetic energy on the adsorbate. Modes against the surface are rough, and those under 100 cm⁻¹ aren't listed.", "free_per_cm": [3758, 3757, 1439, 1333, 942, 377], "adsorbed_per_cm": [3088, 2992, 1596, 1414, 949, 902, 831, 320, 255, 252, 191, 130, 125], "change_of_zero_point_energy_on_adsorption_eV": 0.07}, "other_relaxed_structures": [{"binding": "1 of its O is bonded to 1 Zn of the surface. It donates 2 hydrogen bonds.", "closest_bonds": ["adsorbate O (which had bonds to 1 H and 1 O) to surface Zn (which had bonds to 3 O), 2.11 Å"], "energy_from_the_same_zero_eV": -1.42}, {"binding": "Its O is near enough to the surface's Ga for a long or partial bond. It donates 2 hydrogen bonds.", "closest_bonds": ["adsorbate O (which had bonds to 1 H and 1 O) to surface Ga (which had bonds to 4 O), 2.31 Å"], "energy_from_the_same_zero_eV": -1.31}], "structure": {"about": "In Å, from the slab's nearest atom, with z along the outward normal.", "cell_ang": [[10.829, 0.0, 0.0], [0.318, 10.751, 0.0], [0.0, 0.0, 28.0]], "adsorbate": ["O 0.90 3.04 -0.39", "O -0.04 2.58 0.62", "H 1.69 3.36 0.13", "H 0.02 1.59 0.46"], "nearest_atoms_of_the_slab": ["O 0.00 0.00 0.00", "O 3.24 4.13 0.45", "Zn 0.10 4.43 -1.75", "Ga 3.12 5.38 -0.92", "Ga 0.83 -0.18 -1.58", "O 1.92 4.92 -2.24", "In -1.96 -0.41 -0.18", "Ga 4.65 3.26 -0.35", "O -1.38 5.18 -0.77", "O 0.38 1.06 -2.85", "O -2.69 1.24 -1.56", "O -0.63 3.80 -3.46", "O 4.51 4.38 -1.82", "O -3.36 0.41 1.00", "Zn -3.08 4.54 -0.56", "O 3.32 2.18 -3.22", "Ga 3.28 4.04 -3.29", "O 4.97 1.42 -0.56", "In -1.54 1.88 -3.18"]}}, "orbital_levels_from_the_vacuum_eV": {"about": "A thin slab's edges differ from a thick crystal's, and may be those of either face. An empty level within 1.2 eV of the vacuum is left out.", "r²SCAN+rVV10": {"clean_slab_over_the_whole_zone": {"highest_filled": -7.22, "lowest_empty": -5.28}, "free_adsorbate": {"highest_filled": -6.84}, "with_the_adsorbate_on_the_mesh": {"highest_filled": -7.03, "lowest_empty": -5.13, "shares_of_those_on_the_adsorbate": [0.01, 0.01]}}, "HSE06": {"clean_slab_over_the_whole_zone": {"highest_filled": -8.01, "lowest_empty": -4.99}, "free_adsorbate": {"highest_filled": -7.98}, "with_the_adsorbate_on_the_mesh": {"highest_filled": -7.87, "lowest_empty": -4.81, "shares_of_those_on_the_adsorbate": [0.01, 0.01]}}}, "runs_below": "They are those on the slab with its adsorbate, and any that ran out of memory. The references' had like inputs, and are left out with their warnings. The first steps were stopped after six on purpose, which the DFT code can call a failure.", "run_times": ["search for poses with the learned potential PET-MAD-S 1.6.0 and D3 (97 atoms): 909 s on 16 vCPUs (AMD EPYC).", "r²SCAN+rVV10 first steps from several poses in the DFT code, 4 runs (97 atoms): 121 to 425 s each on 8 vCPUs (AMD EPYC, Intel Xeon).", "r²SCAN+rVV10 relaxation, 3 runs (97 atoms): 133 to 258 s each on 8 vCPUs (AMD EPYC, Intel Xeon).", "relaxations with a learned potential, and not DFT (97 atoms): 30 s on one shared H100.", "r²SCAN+rVV10 forces at displaced structures, for vibrations, in the DFT code (97 atoms): 550 s on 8 vCPUs (AMD EPYC).", "r²SCAN+rVV10 single point, 4 runs (97 atoms): 79 to 265 s each on 8 vCPUs (AMD EPYC, Intel Xeon).", "rev-vdW-DF2 and RPBE single points, 2 runs (97 atoms): 37 to 67 s each on 8 vCPUs (AMD EPYC).", "HSE06 single point, 2 runs (97 atoms): 434 to 563 s each on 8 vCPUs (AMD EPYC, Intel Xeon).", "ωB97M-V single point, 2 runs (97 atoms): 714 to 757 s each on 8 vCPUs (AMD EPYC)."]}